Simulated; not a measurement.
{"formula": "CuAlS2", "space_group": "I-42d", "property": "the elastic constants, and the bulk, shear and Young's moduli", "method": {"name": "small strains, starting from the crystal as relaxed in revPBE+D3", "program": "our DFT code", "run_in": "revPBE+D3", "as_run": ["Our DFT code strained the relaxed crystal, in revPBE+D3."], "in_general": "The cell is strained slightly along each independent direction, its atoms are relaxed, and the elastic constants are read from the stresses, in the ground state's own method and magnetic order. The moduli are Hill's means for a dense polycrystal at 0 K. They say how a perfect crystal gives at first, and nothing of when it yields or breaks. Our DFT code, VASP or ABINIT gives the forces and stresses, and our own scripts fit the constants to them. Outside our DFT code they also relax the atoms, and they correct VASP's stress for its cutoff."}, "notes": ["Our DFT code strained the relaxed crystal, in revPBE+D3."], "values": {"bulk_modulus_in_GPa": 92, "shear_modulus_in_GPa": 34, "Young's_modulus_in_GPa": 90}, "structure": {"cell": {"a": 5.239, "c": 10.377}, "sites": [["Cu", "4a", 0, 0, 0], ["Al", "4b", 0, 0, 0.5], ["S", "8d", 0.2548, 0.25, 0.125]], "relaxed_in": "revPBE+D3", "starting_structure": "a measured one from the Crystallography Open Database"}, "notes_on_the_results": {"notes": ["Elastic constants in GPa (atoms relaxed under strains of about 1%, x along a and y in the plane of a and b): C₁₁ = 118, C₁₂ = 76.5, C₁₃ = 79.8, C₃₃ = 122, C₄₄ = 47.1, C₆₆ = 47.0.", "A polycrystal, by Hill's mean: bulk modulus 92.2 GPa, shear modulus 33.6 GPa, Young's modulus 89.9 GPa, Poisson's ratio 0.34."]}, "run_times": {"this_calculation": ["Our DFT code, revPBE+D3 relaxation in a fixed cell for the elastic constants, 5 runs (8 atoms, 147 k-points): from 4 s (2 steps) to 49 s (6 steps) on 4 vCPUs, summing to 1.9 min."]}}